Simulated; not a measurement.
{"formula": "Ta5Ge3", "space_group": "I4/mcm", "property": "relaxed structure and ground state", "method": {"name": "vdW-DF-cx", "program": "VASP 6.6.1", "in_general": "The crystal is relaxed with density functional theory in VASP, a plane-wave PAW code, using vdW-DF-cx, a nonlocal van der Waals functional, with spin. DFT starts from a learned potential's guess (PET-MAD or PET-OMat) where that lies near the starting structure, and from the starting structure too where the guess goes far. A few collinear magnetic orders are tried wherever a moment survives, and the relaxation keeps the starting symmetry unless such an order lowers it. All this is at 0 K, for perfectly ordered crystals, without zero-point energy, spin–orbit coupling or a Hubbard U. VASP gives the energies, forces and stresses, and our own optimiser moves the atoms and the cell, with the stress corrected for the finite cutoff."}, "structure": {"cell": {"a": 6.607, "c": 11.973}, "sites": [["Ta", "4c", 0, 0, 0], ["Ta", "16l", 0.1604, 0.6604, 0.1543], ["Ge", "4a", 0, 0, 0.25], ["Ge", "8h", 0.3636, 0.8636, 0]], "relaxed_in": "vdW-DF-cx", "starting_structure": "a calculated one from the Materials Project", "before_relaxation": {"space_group": "I4/mcm", "cell": {"a": 6.635, "c": 12.017}, "sites": [["Ta", "4c", 0, 0, 0], ["Ta", "16l", 0.1608, 0.6608, 0.1538], ["Ge", "4a", 0, 0, 0.25], ["Ge", "8h", 0.3641, 0.8641, 0]]}}, "values": {"volume_Å3_per_atom": 16.33, "density_g_per_cm3": 14.27, "formation_energy_eV_per_atom": -0.416, "band_gap_eV": 0.0, "magnetic_order": "none"}, "notes_on_the_results": {"notes": ["Relaxed Ta₅Ge₃: space group I4/mcm, 16 atoms in the primitive cell, 16.33 Å³ per atom, 14.27 g/cm³", "Neighbours: Ta1 has 6 Ge (4 at 2.57 and 2 at 2.99 Å) and 8 Ta at 3.09 Å. Ta2 has 5 Ge (1 at 2.65, 2 at 2.70 and 2 at 2.73 Å) and 10 Ta (6 at 2.84 to 3.12 and 4 at 3.51 Å). Ge1 has 10 Ta (8 at 2.73 and 2 at 2.99 Å). Ge2 has 1 Ge at 2.55 Å and 8 Ta (2 at 2.57, 2 at 2.65 and 4 at 2.70 Å).", "Formation energy: −0.416 eV per atom, from bcc Ta (space group Im-3m) and Ge (space group Fd-3m).", "Magnetism: no moments. No lower state came from starting with parallel spins.", "Band gap (vdW-DF-cx): none, so it is a metal. The density of states at the Fermi level, averaged over about 0.1 eV, is 0.43 per eV per atom."]}, "run_times": {"this_calculation": ["VASP, vdW-DF-cx single point, 4 runs (16 atoms): from 52 s (16 k-points, spin-polarised, light settings) to 2.5 min (5×5×5 k-mesh, spin-polarised, light settings) on 32 vCPUs, summing to 6.3 min.", "The learned potential PET-OMat, finite-difference Hessian to precondition DFT's relaxation, 2 runs (16 atoms): 10 to 12 s each on 4 vCPUs (AMD EPYC).", "VASP, vdW-DF-cx relaxation, 2 runs (16 atoms, 4 steps): 4.2 min (75 k-points) and 9.1 min (200 k-points) on 32 vCPUs (AMD EPYC).", "VASP, vdW-DF-cx single point with band energies (16 atoms, 200 k-points, bands at 61 k-points): 6.9 min on 32 vCPUs (AMD EPYC).", "Together these used 14 vCPU-hours."]}}